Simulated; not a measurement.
{"formula": "LiCrZrS4", "space_group": "Imma", "property": "effective masses", "method": {"name": "r²SCAN without spin–orbit coupling or phonons, as the bare bands' conductivity masses, averaged over each edge's carriers at 300 K", "program": "The DFT code and BoltzTraP2 26.3.1", "known_error": "We have no test on magnets, whose masses depend strongly on the functional."}, "notes": ["A carrier's mass is the harmonic mean over directions.", "The distance to the next band is the least at one k-point, among the states within 0.1 eV of the edge.", "The moments are held in their order, which a real crystal may have lost at 300 K. Another order, even of nearly the same energy, can halve or double a heavy mass.", "The remaining notes are on the crystal's structure and ground state.", "r²SCAN can choose the wrong magnetic order, or give one to a crystal that really has none."], "caution": "The crystal's structure or ground state is in some doubt; see the notes after the results.", "values": {"electron_mass_mₑ": 0.65, "electron_masses_by_direction_mₑ": {"along b": 0.33, "along a": 0.77, "along c": 3.1}, "electron_density_of_states_mass_mₑ": 0.83, "effective_density_of_conduction_states_at_300_K_per_cm3": 1.9e+19, "distance_to_the_next_conduction_band_of_its_spin_eV": 0.06, "hole_mass_mₑ": 2.3, "hole_masses_by_direction_mₑ": {"along a": 1.8, "along c": 2.4, "along b": 3.1}, "hole_density_of_states_mass_mₑ": 6.4, "effective_density_of_valence_states_at_300_K_per_cm3": 4e+20, "distance_to_the_next_valence_band_of_its_spin_eV": 0.0}, "structure": {"cell": {"a": 7.263, "b": 7.448, "c": 10.242}, "sites": [["Li", "4e", 0, 0.25, 0.6342], ["Cr", "4c", 0.25, 0.25, 0.25], ["Zr", "4a", 0, 0, 0], ["S", "8h", 0, 0.0304, 0.2489], ["S", "8i", 0.2427, 0.25, 0.0106]], "relaxed_in": "r²SCAN", "starting_structure": "a calculated one, made by putting other elements into a structure from the Materials Project or the Crystallography Open Database and relaxing it with the learned potential PET-OMat"}, "ground_state": {"method": "r²SCAN", "program": "dft", "energy_above_hull_meV_per_atom": 11, "magnetic_order": "antiferromagnetic"}, "notes_on_the_results": {"notes": ["The magnetic cell is twice as large as the crystal's primitive cell. That folds the bands, so the next band can be the same one, brought from another wavevector.", "The remaining notes are on the crystal's structure and ground state.", "Without a U, the gap in r²SCAN of a compound with moments on an open d shell can be several times too narrow."]}, "run_times": {"this_property": ["r²SCAN single point with band energies, 7 runs (28 atoms, 72 k-points, spin-polarised): from 25 s (bands at 1 k-point) to 2.7 min (bands at 320 k-points) on 16 vCPUs, summing to 10 min.", "BoltzTraP2, band interpolation and Boltzmann transport (28 atoms, 22 bands, 657 irreducible k-points): 11 s on 4 vCPUs (AMD EPYC).", "Together these used 2.8 vCPU-hours."]}}